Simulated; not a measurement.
{"formula": "TiPt", "space_group": "Pmma", "property": "surface energy and work function", "of": {"face": "(1 0 0)", "termination": "TiPt, with TiPt at 2.30 Å beneath it as cut"}, "method": {"name": "r²SCAN on a slab", "program": "dft", "known_error": "In our r²SCAN tests on four faces of Fe and Ni, work functions were 0.25 to 1.0 eV too low, and Fe's mean surface energy matched measurement; other magnets' are untested."}, "notes": ["The slab was started in the crystal's magnetic order, and no other was tried at the face.", "The surface stress is rough: in our test on one face of a metal, it went from 0.8 to 1.9 N/m with the mesh and the thickness.", "The moments are sizes, for each element's outermost atoms, however deep those lie. Each is within a sphere whose radius is about 0.4 of its atom's shortest bond, so a change in that bond at the face changes the value by that alone.", "The cut breaks 29.7 Ti–Pt (2.74 Å), 7.4 Pt–Pt (2.93 Å) and 7.4 Ti–Ti (3.00 Å) bonds per nm², for the two new faces together.", "The slab is bare and stoichiometric. A learned potential (PET-OMat) chose its cut and starting positions, from which r²SCAN relaxed it. A reconstruction may have been missed, and no other thickness was tried.", "The values leave out spin–orbit coupling.", "The remaining notes are on the crystal's structure and ground state.", "A real form can lie above another if it is made at high pressure or temperature. DFT can also misrank two forms, as r²SCAN puts rutile above anatase, and hcp Co above bcc."], "caution": "The crystal's structure or ground state is in some doubt; see the notes after the results.", "values": {"surface_energy_J_per_m2": 1.93, "work_function_eV": 4.08, "tensile_surface_stress_averaged_over_directions_N_per_m": 2.1, "outer_atoms_move_out_from_slab_middle_A": {"Ti": 0.05, "Pt": -0.17}, "moment_within_spheres_of_topmost_atoms_μB": {"Ti": 0.66}, "their_moment_within_spheres_in_the_crystal_μB": {"Ti": 0.33}}, "structure": {"cell": {"a": 4.594, "b": 2.774, "c": 4.854}, "sites": [["Ti", "2e", 0.25, 0, 0.1992], ["Pt", "2f", 0.25, 0.5, 0.687]], "relaxed_in": "r²SCAN", "starting_structure": "a calculated one from the Materials Project", "slab": {"atoms": 24, "thickness_A": 13.8, "surface_cell": {"a": 2.77, "b": 9.71, "gamma": 90.0}}}, "ground_state": {"method": "r²SCAN", "program": "dft", "energy_above_hull_meV_per_atom": 7, "magnetic_order": "antiferromagnetic", "kind_of_order_is_decided_in_this_method": false}, "notes_on_the_results": {"notes": ["The remaining notes are on the crystal's structure and ground state.", "The crystal lies 7 meV per atom above another structure of this formula, one built by analogy in space group P2_1/m.", "The magnetic order is undecided, since the lowest states are too close to rank with confidence. DFT often gives a metal weak moments that the real one lacks, so this one's may not be real."]}, "run_times": {"this_property": ["The learned potential PET-OMat, first guess at the structure, which DFT may not use (8 atoms): 9 s on 4 vCPUs (Intel Xeon).", "The learned potential PET-OMat, screening and relaxations of candidate slabs, 3 runs (at most 96 atoms): from 29 s (1 face) to 73 s (12 faces) on 16 vCPUs, summing to 2.3 min.", "r²SCAN relaxation in a fixed cell, 3 runs (spin-polarised, cell with vacuum): from 2.9 min (16 atoms, 104 k-points, 3 steps) to 3.8 min (32 atoms, 39 k-points, 5 steps) on 16 vCPUs, summing to 9.7 min.", "r²SCAN relaxation in a fixed cell (24 atoms, 52 k-points, spin-polarised, cell with vacuum, 7 steps): 7.7 min on 32 vCPUs (AMD EPYC).", "r²SCAN single point, 6 runs (spin-polarised): from 30 s (8 atoms, 1,680 k-points) to 3.9 min (16 atoms, 240 k-points, cell with vacuum) on 16 vCPUs (AMD EPYC), summing to 10 min.", "r²SCAN single point (32 atoms, 100 k-points, spin-polarised, cell with vacuum): 39 min on 32 vCPUs (Intel Xeon).", "r²SCAN relaxation in a fixed cell, with its SCF unconverged (24 atoms, 52 k-points, spin-polarised, cell with vacuum, 2 steps): 6.0 min on 16 vCPUs (AMD EPYC).", "r²SCAN single point, with its SCF unconverged (32 atoms, 100 k-points, spin-polarised, cell with vacuum): 14 min on 16 vCPUs (AMD EPYC).", "Together these used 36 vCPU-hours.", "These runs were for 4 cuts of its faces together."]}}